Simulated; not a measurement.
{"formula": "Cu2HgIn2S5", "space_group": "Cm", "property": "surface energy and work function", "of": {"face": "(1 0 0)", "terminations": ["CuS, with InS at 1.89 Å beneath it as cut", "HgS, with In at 2.19 Å beneath it as cut"]}, "method": {"name": "r²SCAN on a slab", "program": "dft", "known_error": "In our r²SCAN tests, work functions were 0.2 eV too low on average and up to 0.7 (37 faces of 16 crystals), and five elements' mean surface energies within 21% of measurement; compounds' are untested."}, "notes": ["The surface stress is rough: in our test on one face of a metal, it went from 0.8 to 1.9 N/m with the mesh and the thickness.", "The cut breaks 4.5 Cu–S (2.32 Å) and 4.5 Hg–S (2.49 Å) bonds per nm², for the two new faces together.", "The slab's two sides differ, so its energy and stress are their means, and any pair of numbers is in the order of the terminations.", "The slab is bare and stoichiometric. A learned potential (PET-OMat) chose its cut and starting positions, from which r²SCAN relaxed it, with its middle held. A reconstruction may have been missed, and no other thickness was tried.", "The values leave out spin–orbit coupling.", "The remaining notes are on the crystal's structure and ground state.", "r²SCAN puts Cu's and Ag's filled d levels too high, so such a compound's gap is typically 0.6 to 1.1 eV too narrow, and can close."], "structure": {"cell": {"a": 20.693, "b": 3.966, "c": 5.594, "beta": 105.4}, "sites": [["Cu", "2a", 0, 0, 0], ["Cu", "2a", 0.1904, 0, 0.1943], ["Hg", "2a", 0.4031, 0, 0.4162], ["In", "2a", 0.5949, 0, 0.6054], ["In", "2a", 0.7924, 0, 0.8068], ["S", "2a", 0.0946, 0, 0.3321], ["S", "2a", 0.2857, 0, 0.526], ["S", "2a", 0.4997, 0, 0.7936], ["S", "2a", 0.6939, 0, 0.9818], ["S", "2a", 0.9012, 0, 0.1216]], "relaxed_in": "r²SCAN", "starting_structure": "a calculated one, made by putting other elements into a structure from the Materials Project or the Crystallography Open Database and relaxing it with the learned potential PET-OMat", "slab": {"atoms": 20, "thickness_A": 20.0, "surface_cell": {"a": 3.97, "b": 5.59, "gamma": 90.0}}}, "values": {"mean_surface_energy_J_per_m2": 0.52, "work_function_eV": [5.69, 3.91], "mean_tensile_surface_stress_averaged_over_directions_N_per_m": -0.1, "outer_atoms_move_out_from_slab_middle_A": [{"Cu": -0.49, "S": 0.07}, {"S": 0.14, "Hg": -0.4}]}, "ground_state": {"method": "r²SCAN", "program": "dft", "energy_above_hull_meV_per_atom": 13, "magnetic_order": "none"}, "notes_on_the_results": {"notes": ["Another cut of this face gives 0.58 J/m², as the mean of its two sides."]}, "run_times": {"this_property": ["The learned potential PET-OMat, first guess at the structure, which DFT may not use (10 atoms): 10 s on 4 vCPUs (AMD EPYC).", "The learned potential PET-OMat, screening and relaxations of candidate slabs, 3 runs (at most 112 atoms): from 41 s (1 face) to 5.9 min (14 faces) on 16 vCPUs, summing to 8.0 min.", "r²SCAN relaxation in a fixed cell, 5 runs (cell with vacuum): from 43 s (20 atoms, 70 k-points, 5 steps) to 17 min (60 atoms, 20 k-points, 29 steps) on 16 vCPUs (AMD EPYC), summing to 28 min.", "r²SCAN single point, 9 runs: from 46 s (10 atoms, 980 k-points) to 4.1 min (60 atoms, 42 k-points, cell with vacuum) on 16 vCPUs (AMD EPYC), summing to 20 min.", "r²SCAN single point with band energies (60 atoms, 42 k-points, bands at 17 k-points, cell with vacuum): 5.3 min on 16 vCPUs (AMD EPYC).", "Together these used 16 vCPU-hours.", "These runs were for 5 cuts of its faces together."]}}